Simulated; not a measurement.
{"material": "amorphous Si₉₀B₁₀ oxynitride with 90% N", "nominal_atomic_percent": {"B": 4.26, "N": 51.62, "O": 5.74, "Si": 38.38}, "how_its_cells_were_made": "The learned potential PET-MAD-S 1.6 cooled 6 melts of about 101 atoms (starting temperature 3900 to 4300 K) at 110 to 120 K/ps, with its pressure corrected to DFT's, to 45% of their starting temperature, and then to 300 K in a few ps. VASP, in r²SCAN+rVV10 without spin, then relaxed each glass's atoms and volume at 0 K. Springs kept the hot anions from pairing. So fast a quench leaves more disorder than a real glass has, and the composition may really crystallise or unmix.", "caution": "Some of these results are doubtful; see the notes after them.", "cell": "Number 5 of 6. One cell's values scatter about the glass's.", "atoms_in_the_cell": {"B": 4, "N": 52, "O": 6, "Si": 39}, "structure": {"method": "A learned potential's quench, last relaxed in r²SCAN+rVV10 by our DFT code.", "cubic_cell_side_angstrom": 10.39, "positions_angstrom": {"B": [[9.11, 5.28, 6.87], [4.49, 3.07, 0.89], [9.18, 0.57, 1.01], [1.06, 7.51, 9.79]], "N": [[2.62, 4.49, 4.1], [0.7, 0.63, 4.88], [5.3, 5.65, 2.95], [8.77, 8.12, 7.45], [2.52, 9.87, 2.11], [0.66, 2.55, 6.37], [2.49, 8.83, 4.69], [4.19, 6.87, 0.6], [6.59, 7.06, 7.16], [8.83, 5.42, 8.28], [10.08, 6.16, 6.31], [3.44, 2.03, 0.71], [1.67, 6.13, 9.58], [8.01, 4.33, 2.46], [5.22, 10.37, 1.23], [4.71, 0.92, 6.53], [9.92, 0.29, 7.71], [0.48, 3.61, 9.13], [6.24, 3.33, 4.31], [1.85, 4.98, 1.45], [8.89, 7.15, 1.8], [2.82, 2.41, 8.3], [4.8, 4.15, 10.37], [5.64, 2.69, 8.39], [1.91, 7.36, 7.02], [6.19, 0.59, 3.96], [3.81, 6.26, 5.41], [1.97, 10.35, 7.39], [8.31, 7.36, 4.57], [3.07, 7.01, 2.76], [10.26, 5.55, 3.39], [5.43, 2.97, 2.01], [1.43, 0.29, 10.15], [2.09, 4.75, 7.15], [8.83, 2.33, 4.31], [9.59, 9.7, 0.59], [6.52, 5.64, 9.45], [8.86, 1.73, 1.47], [4.26, 8.65, 6.82], [1.36, 7.89, 0.73], [0.47, 2.96, 3.09], [7.85, 3.08, 9.29], [7.32, 9.67, 6.15], [9.7, 4.84, 0.49], [7.58, 9.1, 2.23], [0.48, 8.29, 8.79], [0.06, 9.02, 3.03], [3.97, 0.14, 9.08], [4.97, 8.55, 3.08], [8.41, 4.63, 5.74], [7.29, 1.93, 6.44], [4.13, 6.33, 8.39]], "O": [[0.1, 8.7, 5.76], [7.4, 0.36, 8.6], [5.55, 8.51, 9.22], [7.88, 7.81, 9.82], [4.16, 3.54, 6.18], [3.86, 1.42, 3.34]], "Si": [[6.28, 3.91, 9.42], [3.74, 5.76, 3.8], [9.32, 5.88, 4.81], [0.94, 4.75, 0.0], [3.69, 10.18, 7.36], [0.14, 2.22, 4.65], [0.93, 9.47, 1.31], [6.31, 0.6, 5.73], [5.06, 9.79, 10.04], [7.17, 1.95, 8.16], [3.07, 7.78, 5.92], [0.15, 7.68, 7.06], [6.33, 4.24, 2.83], [3.09, 4.69, 5.8], [7.64, 7.98, 6.11], [9.07, 2.83, 2.69], [3.22, 8.73, 3.2], [4.82, 7.09, 2.17], [0.83, 9.39, 4.5], [8.87, 8.23, 3.16], [3.62, 0.77, 1.85], [2.47, 6.15, 8.04], [8.41, 9.87, 7.55], [6.12, 9.79, 2.68], [5.39, 2.06, 3.48], [2.47, 6.61, 1.1], [7.69, 6.71, 8.55], [0.74, 0.81, 6.57], [4.85, 5.78, 9.86], [8.41, 8.42, 0.79], [9.16, 5.52, 1.96], [1.43, 3.31, 7.72], [4.32, 2.44, 7.36], [9.19, 4.14, 9.37], [2.77, 1.31, 9.66], [5.14, 7.61, 7.82], [7.68, 3.13, 5.28], [1.25, 4.48, 3.05], [0.8, 9.96, 8.72]]}}, "density": {"method": "The volume that VASP's r²SCAN+rVV10 gave after the learned potential's quench.", "known_error": "It was 4% from the measured density (root mean square) in 45 oxide glasses and dense films.", "g_per_cm3": 2.91}, "thermal_conductivity": {"method": "Calculated by the harmonic theory of Allen and Feldman, in r²SCAN+rVV10 without spin, by our plane-wave PAW DFT code. That relaxed the cell's atoms again at its volume, to 0.003 eV/Å, and found its force constants by perturbation theory, at 500 eV and Γ. They were interpolated to 4×4×4 wavevectors, with the long-ranged forces of the Born charges. A mode's diffusivity sums its couplings to the others by the heat flux, and we gave that sum's delta function a Gaussian's standard deviation of 1.9 meV, which is four spacings of the lower half of the modes. The modes have Bose–Einstein statistics, and the structure is frozen at every temperature. Anharmonicity, the long free paths of sound waves, any electrons' heat and a film's interfaces are left out.", "known_error": "It usually reads low, and it failed its check on films. For about 55 bulk oxide glasses at room temperature, it gave a median 0.8 of the measured value, and 0.65 to 1.1 for eight in ten. About a quarter of those were measured as diffusivities, which we multiplied by our own heat capacities. For 19 oxide and nitride films the median was 0.8 too, but that range was 0.5 to 1.6, and it predicted the changes between one laboratory's films no better than assuming none. In–Zn and In–Ga–Zn oxides read 0.45 to 0.75, and no oxide of Hf or Zr could be checked. Other temperatures are nearly unchecked, and the cold values can be much lower still, as Si₃N₄'s was at 100 K.", "cautions": ["Some of these results are doubtful; see the notes after them."], "at_300_k_w_per_m_k": 1.28, "along_x_y_and_z_at_300_k_w_per_m_k": [1.18, 1.3, 1.36], "by_temperature_w_per_m_k": {"100 K": 0.454, "150 K": 0.741, "200 K": 0.97, "250 K": 1.15, "300 K": 1.28, "400 K": 1.47, "500 K": 1.58, "600 K": 1.65}, "notes_on_the_results": {"cautions": ["In this cell, halving or doubling the Gaussian changes the value at 100 K by 17%."]}}, "dielectric_response": {"method": "Perturbation theory in r²SCAN+rVV10 by our DFT code, on a shifted 2×2×2 mesh, with the ions' part from the harmonic modes at Γ. One soft mode can dominate that part in a cell.", "known_error": "These weren't themselves checked against measurements. In 356 oxide cells both constants were a median 2% above those of a method in VASP, whose static constant erred by about 25% against measured oxides. That one was 1.6 to 1.8 times too high for five of nine films with much La or Zr, and only 0.4 to 0.6 of the four highest measured constants, those of Nb₂O₅, SrTa₂O₆, LaLuO₃ and a bismuth borate.", "electronic_dielectric_constant": 3.88, "static_dielectric_constant": 7.74, "mean_born_charges_e": {"B": 1.94, "N": -2.36, "O": -2.02, "Si": 3.26}}, "notes_on_the_results": {"caution": ["In this cell, as last relaxed in r²SCAN+rVV10 by our DFT code, boron has only two neighbours within 2 Å at 1 of 4 sites. The learned potential's fast quench often leaves such atoms, which a real glass needn't have. In r²SCAN+rVV10, cells with them typically have a harmonic mode at 1,800 to 2,100 cm⁻¹, which cells without them lack."]}, "run_times": ["r²SCAN+rVV10 relaxation, perturbation theory with a field and Allen–Feldman sums in our DFT code (101 atoms): 338 s on 16 vCPUs (AMD EPYC)."]}